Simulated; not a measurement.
{"formula": "Ba3FeTa2O9", "space_group": "C2/m", "property": "orbital make-up of the electronic states", "method": {"name": "r²SCAN+U (U = 2.5 eV on Fe), with Löwdin's projections of the states", "program": "our DFT code", "known_error": "In our tests on eleven compounds of Cr to Ni, VASP's U, which acts on other orbitals than our DFT code's, gave the d states 1 to 9 points more of the valence edge, in one made the lowest empty state another band's, and moved the d states' centre up by up to 0.4 eV and the anion's p down by up to 0.6 in the five where those were compared, while another choice of orbitals often changes a share by 10 to 60% of itself."}, "notes": ["Our DFT code projects the states on free atoms' orbitals, made orthogonal by Löwdin's method, and our own script averages over energy, so counts and shares are approximate.", "A shell's centre is the mean energy of the middle 80% of its filled states, over all its element's atoms, and its marks are the means around their 10% and 90% points. Its count includes its share of the bonds, so a formally empty shell has one too.", "What a shell has below the lowest energy that is counted, as in the 2s bands of N, O and F, is left out, so its count can be short.", "Energies are from the valence-band top, and states are counted down to −12 eV, or −17 for Ba 5p. A shell may have gaps between its marks, so its centre is a mean and needn't be a level. Weight in a distant band can pull a mark far out, and the centre too.", "The U lowers the filled states of the shell that it acts on and raises the empty ones, so these figures depend on its size.", "The shares of the highest filled and the lowest empty state are means over any states that are degenerate with them. Those within 0.3 eV can differ, since a flatter band nearby can outweigh that state.", "The rest of the states lies in shells that aren't named, such as most elements' outer s, or in no orbital, as between the atoms. Most metals' empty p shells aren't projected on, so their neighbours' counts and shares take in part of that weight.", "The empty d shell of Ba is projected on for the shares, and not for the counts.", "The d shell of Ba is wide enough to take in part of the neighbours' states, so its weight in the filled states can be too high.", "These states are calculated without spin–orbit coupling, which would split Ba 5p and Ta 5d.", "The remaining notes are on the crystal's structure and ground state.", "In our tests on oxides, the gap in r²SCAN with a U missed measured ones by 0.5 eV on average, and was about as often too wide as too narrow.", "r²SCAN+U can choose the wrong magnetic order, or give one to a crystal that really has none.", "With a U, an order of the d orbitals can distort a crystal far more than it really does."], "caution": "The crystal's structure or ground state is in some doubt; see the notes after the results.", "values": {"filled_shells": {"Ba 5p": {"electrons_per_atom": 5.9, "centre_eV": -12.15, "lower_mark_eV": -12.5, "upper_mark_eV": -10.8}, "Fe 3d": {"electrons_per_atom": 6.1, "centre_eV": -3.54, "lower_mark_eV": -6.0, "upper_mark_eV": -0.5}, "Ta 5d": {"electrons_per_atom": 2.4, "centre_eV": -5.06, "lower_mark_eV": -6.4, "upper_mark_eV": -3.7}, "O 2p": {"electrons_per_atom": 5.1, "centre_eV": -3.71, "lower_mark_eV": -5.9, "upper_mark_eV": -2.2}}, "shares_within_0.3_eV_of_the_valence_band_top_percent": {"Fe 3d": 84, "O 2p": 11, "Ta 5d": 3, "Ba 5d": 1, "the rest": 1}, "shares_within_0.3_eV_of_the_conduction_band_bottom_percent": {"Ta 5d": 59, "Fe 3d": 17, "O 2p": 12, "Ba 5d": 9, "the rest": 4}, "shares_of_the_highest_filled_state_percent": {"Fe 3d": 84, "O 2p": 13, "Ba 5d": 1, "Ta 5d": 1, "the rest": 1}, "shares_of_the_lowest_empty_state_percent": {"Ta 5d": 59, "Fe 3d": 15, "O 2p": 11, "Ba 5d": 9, "the rest": 5}}, "structure": {"cell": {"a": 10.09, "b": 5.759, "c": 7.159, "beta": 90.31}, "sites": [["Ba", "2a", 0, 0, 0], ["Ba", "4i", 0.3346, 0, 0.6615], ["Fe", "2c", 0, 0, 0.5], ["Ta", "4i", 0.3334, 0, 0.174], ["O", "2b", 0, 0.5, 0], ["O", "4e", 0.25, 0.25, 0], ["O", "4i", 0.1751, 0, 0.3213], ["O", "8j", 0.0858, 0.2572, 0.6786]], "relaxed_in": "r²SCAN+U (U = 2.5 eV on Fe)", "starting_structure": "a calculated one, made by putting other elements into a structure from the Materials Project or the Crystallography Open Database and relaxing it with the learned potential PET-OMat"}, "ground_state": {"method": "r²SCAN+U", "program": "our DFT code", "energy_above_hull_meV_per_atom": 0, "magnetic_order": "antiferromagnetic"}, "notes_on_the_results": {"notes": ["The highest energy at which Ba 5p holds most of the states is −11.79 eV, and the next band begins 4.95 eV above that.", "The remaining notes are on the crystal's structure and ground state.", "The crystal's structure is within 0.1 Å of space group P-3m1.", "The crystal's relaxation began in space group P-3m1 with 15 atoms in the primitive cell, and didn't keep that symmetry.", "The lowest calculated mixture of competing phases rests on the fitted energy of Fe, with which that metal's compounds are usually off by 0.1 eV for each of its atoms, and seldom by over 0.3. Alloys and other metal-rich compounds of Fe are left out in r²SCAN+U, and one of them might lower the mixture.", "The electrons with a U may settle in several states, and this is the lowest that a search found in this cell."]}, "run_times": {"this_property": ["Our DFT code, r²SCAN+U single point with density of states, 2 runs (30 atoms, 60 k-points, 480-point k-mesh for the density of states, spin-polarised): 4.1 to 4.5 min each on 16 vCPUs (AMD EPYC).", "Of these, the runs added for the analysis of the shells (methods run: r²SCAN+U) used 66 vCPU-minutes.", "Of these, the runs added for the analysis of the band edges (methods run: r²SCAN+U) used 72 vCPU-minutes.", "A calculation may also rest on runs that weren't added for it."]}}